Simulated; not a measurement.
{"formula": "InAl2SnS6", "space_group": "C2/c", "property": "lattice thermal conductivity", "of": {"temperature_K": 300}, "method": {"name": "harmonic phonons by finite displacements in r²SCAN", "program": "Our DFT code for the forces and phonopy 4.13 for the interpolation, with our own scripts for the force constants and sums", "known_error": "In our tests of r²SCAN, 11 of 136 crystals with a measured structure had an imaginary mode, and in 7 crystals whose lowest mode was at 20i to 73i cm⁻¹, VASP's lay within 9 cm⁻¹ of it."}, "notes": ["The electrons are smeared by 0.15 eV, which weakens any anomaly that comes from the Fermi surface.", "In a metal an imaginary mode can depend on the functional: in our test on a compound without moments, one of about 70i cm⁻¹ in r²SCAN was a real 75 in PBEsol.", "The k-points can move a metal's low modes far: in our tests a denser mesh raised one by half in one metal, and made a large imaginary one real in another.", "The values leave out spin–orbit coupling."], "caution": "Some of these results are doubtful; see the notes after them.", "values": {"conductivity_W_per_m_K": null}, "structure": {"cell": {"a": 12.193, "b": 11.488, "c": 6.459, "beta": 102.06}, "sites": [["In", "4e", 0, 0.2204, 0.25], ["Al", "8f", 0.1887, 0.0876, 0.8016], ["Sn", "4e", 0, 0.6012, 0.25], ["S", "8f", 0.1206, 0.4055, 0.1427], ["S", "8f", 0.1301, 0.2489, 0.6152], ["S", "8f", 0.1344, 0.0748, 0.1143]], "relaxed_in": "r²SCAN", "starting_structure": "a calculated one from the Alexandria database"}, "ground_state": {"method": "r²SCAN", "program": "our DFT code", "energy_above_hull_meV_per_atom": 77, "magnetic_order": "none"}, "notes_on_the_results": {"notes": ["No conductivity was calculated, since the Boltzmann equation needs every phonon to be real.", "The imaginary modes weren't calculated again with more k-points, although too few can make one where the bands are steep.", "There are imaginary modes at 3 of the 6 wavevectors that were calculated. The lowest calculated mode is 106i cm⁻¹ at Γ. It has 99% of its kinetic energy on S. S moves furthest. So the crystal, as calculated, would distort at 0 K, unless zero-point motion prevents it. Heat can make such a structure stable, which harmonic phonons can't show."]}, "run_times": {"this_property": ["Our DFT code, r²SCAN single point, 142 runs: from 11 s (20 atoms, 96 k-points) to 99 s (40 atoms, 48 k-points) on 16 vCPUs, summing to 1.7 h.", "phonopy, phonon spectrum and thermal properties from given force constants (20 atoms): 3 s on 4 vCPUs (AMD EPYC).", "phonopy, phonon density of states from given force constants (20 atoms): 2 s on 4 vCPUs (AMD EPYC).", "Together these used 28 vCPU-hours."]}}